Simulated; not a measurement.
{"formula": "Sc2SbS", "space_group": "Pnma", "property": "relaxed structure and formation energy", "method": {"name": "r²SCAN", "program": "dft", "known_error": "On compounds other than oxides and halides in our tests, it missed measured formation enthalpies by 0.06 eV per atom and volumes by 1.6% on average. Its competing phases and elements may have used any of our builds. Put on one zero, their energies agreed within 0.13 meV per atom in nine of ten, but about one magnetic run in fifty ended in another state."}, "notes": ["A learned potential took the relaxation's first steps, and DFT finished it. No distortion of lower symmetry was looked for, except any that an order of spins or orbitals brings, so the crystal may be unstable against one.", "The values with spin–orbit coupling rest on a further run, with no atom moved. All the others leave it out.", "The hull is built from a list of measured and predicted phases of these elements, in the same method. Most of those were relaxed by a learned potential and then loosely by DFT, which in a few left the potential's cell as it was.", "In our tests the cohesive energies of 22 transition metals missed by 0.4 eV per atom on average, and a compound carries its elements' errors in proportion.", "The states at the Fermi level are averaged over about 0.1 eV.", "A label such as Sc1 counts that element's sites, in the structure's order.", "The formation energy is relative to hcp Sc (ferromagnetic in r²SCAN, unlike the real metal; the moments lower that metal by about 40 meV per Sc atom), rhombohedral Sb and orthorhombic S₈.", "Our list of phases has no other structure of this formula, so none was compared."], "values": {"formation_energy_eV_per_atom": -1.631, "energy_above_hull_meV_per_atom": 0, "cohesive_energy_eV_per_atom": 5.02, "band_gap_eV": 0.0, "states_at_fermi_level_per_eV_per_atom": 0.36, "unenhanced_sommerfeld_coefficient_mJ_per_K2_per_mol_of_atoms": 0.84, "density_g_per_cm3": 4.58, "volume_Å3_per_atom": 22.08, "magnetic_order": "none", "formation_energy_with_spin_orbit_eV_per_atom": -1.631, "band_gap_with_spin_orbit_eV": 0.0, "states_at_fermi_level_with_spin_orbit_per_eV_per_atom": 0.36, "dimensions_of_bonding": 3, "is_polar": false, "nearest_neighbours_Å": {"Sc–S": 2.53, "Sc–Sb": 2.95}, "neighbours": {"Sc1": "2 S at 2.53 and 2.60 Å (176° apart), 4 Sb (2 at 2.95 and 2 at 3.00 Å) and 3 Sc (2 at 3.35 and 1 at 3.50 Å)", "Sc2": "3 S (1 at 2.57 and 2 at 2.60 Å), 3 Sb (1 at 2.98 and 2 at 3.00 Å) and 1 Sc at 3.50 Å", "Sb": "7 Sc (2 at 2.95, 1 at 2.98 and 4 at 3.00 Å)", "S": "5 Sc (1 at 2.53, 1 at 2.57 and 3 at 2.60 Å) [distorted SSc₅ trigonal bipyramid]"}, "shortest_distances_of_other_pairs_Å": {"Sb–Sb": 3.99}, "lowest_mixture_of_other_formulas": [{"formula": "ScS", "space_group": "P6_3/mmc", "share_of_atoms": 0.5, "formation_energy_eV_per_atom": -2.123, "structure_is_by_analogy": true}, {"formula": "ScSb", "space_group": "Fm-3m", "share_of_atoms": 0.5, "formation_energy_eV_per_atom": -1.121, "structure_is_from": "the Materials Project"}], "energy_above_that_mixture_meV_per_atom": -9}, "structure": {"cell": {"a": 6.696, "b": 3.995, "c": 13.206}, "sites": [["Sc", "4c", 0.1611, 0.25, 0.2432], ["Sc", "4c", 0.2381, 0.25, 0.5052], ["Sb", "4c", 0.0932, 0.25, 0.8586], ["S", "4c", 0.4185, 0.25, 0.1033]], "relaxed_in": "r²SCAN", "before_relaxation": {"source": "a calculated one from the Open Quantum Materials Database", "space_group": "Pnma", "cell": {"a": 6.704, "b": 3.995, "c": 13.215}, "sites": [["Sc", "4c", 0.161, 0.25, 0.2424], ["Sc", "4c", 0.2378, 0.25, 0.5055], ["Sb", "4c", 0.0946, 0.25, 0.8587], ["S", "4c", 0.4195, 0.25, 0.1036]]}}, "notes_on_the_results": {"notes": ["Through its 2 S, Sc1 shares corners with 8 Sc (Sc–S–Sc 82 to 167°). Through its 3 S, Sc2 shares edges with 2 Sc, and corners with 8 Sc (Sc–S–Sc 85 to 167°). That count leaves out Sb.", "The relaxed crystal is itself among the listed phases, one from OQMD.", "No lower state came from starting with parallel spins."]}, "run_times": {"relaxation_and_ground_state": ["The learned potential PET-MAD, first guess at the structure, which DFT may not use (16 atoms): 10 s on 4 vCPUs (Intel Xeon).", "r²SCAN single point, 2 runs (16 atoms): 16 s (96 k-points, light settings) and 23 s (24 k-points, spin-polarised) on 4 vCPUs (AMD EPYC).", "r²SCAN single point, 3 runs (16 atoms): from 8 s to 13 s (both of those: 96 k-points, spin-polarised, light settings) on 16 vCPUs (AMD EPYC), summing to 32 s.", "r²SCAN relaxation (16 atoms, 112 k-points, 5 steps): 13 s on 16 vCPUs (AMD EPYC).", "r²SCAN single point with band energies (16 atoms, 150 k-points, bands at 147 k-points): 19 s on 16 vCPUs (AMD EPYC).", "r²SCAN single point with density of states (16 atoms, 64 k-points, 512-point k-mesh for the density of states): 11 s on 16 vCPUs (AMD EPYC).", "r²SCAN+SOC single point with density of states (16 atoms, 64 k-points, 512-point k-mesh for the density of states): 55 s on 16 vCPUs (AMD EPYC).", "Together these used 38 vCPU-minutes."]}}